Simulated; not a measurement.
{"film": "amorphous InGaZnO₄", "defect": "one added H", "method": "Plane-wave PAW DFT in VASP 6.6.1, with the potentials In_d, Ga_d_GW, Zn, O and H, at 450 eV, in a periodic amorphous cell of about 72 metal atoms, made self-consistent at the one k-point (¼, ¼, ¼). Each run begins with a rough one in PBEsol, which in a charged cell gives a BRMIX warning, as it starts from neutral atoms. Every run is a single point at a structure that r²SCAN relaxed in our DFT code, in a cell that a learned potential had quenched. A defect's structure is a minimum from a search about one site. It needn't be the lowest there, nor its charge the stable one. The cell has one defect for about 100 O, and a uniform background cancels any charge. Its O are matched to the perfect film's by the least movement, which also names any vacant site, and a distance from the defect is from the nearest of that site and its H. r²SCAN and LAK are meta-GGAs, and HSE06 is a screened hybrid. A quadrupole coupling, as NMR sees it, is C_Q = eQV_zz/h, where V_zz is the largest principal value in size of the electric field gradient at the nucleus, with the atoms at rest and no spin. η is that tensor's asymmetry, from 0 to 1, and near 1 the sign of C_Q means little. Q is 2.85783 for ²H, −25.58 for ¹⁷O, 772 for ¹¹⁵In, 107 for ⁷¹Ga and 122 for ⁶⁷Zn, in mb (Pyykkö, Mol. Phys. 116, 1328, 2018), the last good to 8%. The cores are frozen, so their polarisation is left out. The atoms described are any H, any hydroxyl's O, the nearest metal to any H on metal and, where electrons are trapped, the nearby metal or pair of metals whose spheres gain most s electrons in r²SCAN. Beside an H, those must also match the metals that hold the electrons in our DFT code. If that leaves no O or no metal, the most changed one is added, which is that within 4 Å whose 1s level the defect moves most, up or down. In, Ga and Zn count as bonded to O within 2.65, 2.35 and 2.5 Å, and to H within 2.45, 2.2 and 2.25, and H to O within 1.3.", "film's_making": "The film is modelled by 8 cubic, periodic and stoichiometric cells of 168 atoms, with no surface and no hydrogen of their own. A learned potential cooled each from a melt, at 10 K/ps from 1,900 to 700 K, at no pressure. r²SCAN relaxed the cells to zero pressure, though a cube keeps a shear stress of about 1 GPa, and aged them: it put a vacancy (neutral, and +2) or a proton at each O, or a hydride beside each metal atom, relaxed, undid that and relaxed again, and kept any form that was over 0.04 eV lower with no O–O or metal–metal bond. A wider search can still find lower ones. A sputtered or ALD film isn't made so, and its structure may differ.", "known_errors": "Against PySCF's r²SCAN with all electrons in 11 small molecules, the gradients at In, Ga and Zn were on average 10 to 12% too small with the usual potentials, and 2 to 4% with semicore ones, which free the next s and p shells. With either they were about 4% too small at O, and 3% too large at H. In four cells of amorphous InGaZnO₄, semicore potentials raised In's by 10%, Ga's by 9% and Zn's by 4%. No value here is corrected for that. In five defects' cells with the usual potentials, a cutoff of 600 eV or four k-points moved an element's in r²SCAN by under 1% on average. No larger cell was tried, and no second code has repeated a film.", "lab_check": "Against seven measured couplings of Zn, Ga and O in crystalline oxides and hydroxides, r²SCAN's median miss was 20%, which misses our bar of 15%, LAK's 20% and HSE06's 18%. r²SCAN's were 20 to 26% too small at three Ga, 43% at the one Zn, and up to 17% too large at three O. With semicore potentials, which we tried afterwards, its median miss was 18%. We found none at In or H, or in a film.", "series": "Quadrupole couplings: added H atoms in amorphous InGaZnO₄", "cell": {"name": "cell 4, site 92", "atoms_with_no_defect": "In24 Ga24 Zn24 O96", "side_Å": 12.96, "film's_density_g/cm³": 5.84}, "charge": "+1", "hydrogen_is": "a hydroxyl", "atoms_within_4_Å_of_the_defect_or_described_below,_by_their_numbers_in_this_cell,_xyz_in_Å": "H 168: 0.00 0.00 0.00; O 87: 0.86 -0.03 0.45; In 9: 0.83 1.85 1.55; In 16: 1.15 -2.22 0.71; O 88: -0.29 2.74 0.00; O 92: -0.93 -2.42 0.99; O 131: 1.36 -1.98 -1.40; In 2: 2.38 -0.05 -1.56; O 117: 0.48 0.61 -2.75; O 97: -1.17 1.84 2.37; O 105: -1.81 -1.55 -2.20; O 151: -2.86 1.54 -0.31; O 156: 2.33 1.96 -1.17; Ga 37: -1.91 2.56 0.87; In 1: 0.41 2.66 -1.95; In 8: 0.05 -1.46 -3.07; Zn 64: -2.44 -1.82 2.03; In 23: -2.13 -2.96 -0.75; O 149: 2.47 -1.87 2.33; O 89: 3.95 -0.39 -0.21", "nuclei": [{"nucleus": "²H of atom 168", "is": "a hydroxyl's H", "neighbours_(and_how_many_O_each_metal_has)": "nearest O at 0.970 and 2.75 Å; its O has In at 2.18 Å (5 O), In at 2.23 Å (6 O), In at 2.52 Å (6 O)", "C_Q_MHz": {"r²SCAN": 0.292, "LAK": 0.292, "HSE06": 0.293}, "η": {"r²SCAN": 0.06, "LAK": 0.07, "HSE06": 0.06}}, {"nucleus": "¹⁷O of atom 87", "is": "a hydroxyl's O", "neighbours_(and_how_many_O_each_metal_has)": "In at 2.18 Å (5 O), In at 2.23 Å (6 O), In at 2.52 Å (6 O); H at 0.970 Å", "from_the_defect_Å": 0.97, "in_the_perfect_film": "In at 2.05 Å (5 O), In at 2.06 Å (5 O), In at 2.19 Å (6 O)", "moved_from_there_Å": 0.3, "in_the_perfect_film_in_r²SCAN": {"C_Q_MHz": 5.06, "η": 0.69}, "C_Q_MHz": {"r²SCAN": -6.61, "LAK": -6.95, "HSE06": -6.51}, "η": {"r²SCAN": 0.69, "LAK": 0.59, "HSE06": 0.75}}, {"nucleus": "¹¹⁵In of atom 9", "is": "the most changed metal within 4 Å", "neighbours": "O at 2.06, 2.09, 2.11, 2.17 and 2.18 Å; nearest metal Ga at 2.91 Å", "from_the_defect_Å": 2.55, "in_the_perfect_film": "O at 2.05, 2.08, 2.14, 2.14 and 2.21 Å; nearest metal Ga at 2.93 Å", "moved_from_there_Å": 0.2, "in_the_perfect_film_in_r²SCAN": {"C_Q_MHz": 228, "η": 0.45}, "C_Q_MHz": {"r²SCAN": 286, "LAK": 283, "HSE06": 299}, "η": {"r²SCAN": 0.54, "LAK": 0.53, "HSE06": 0.55}}], "other_atoms_within_4_Å": {"columns": "the atom (and its neighbours), its distance from the defect in Å, C_Q in MHz in the perfect film in r²SCAN, the same here in r²SCAN, LAK and HSE06, and η here in r²SCAN", "rows": ["In 16 (6 O, was 5 O) 2.60 -172 78 78 83 0.68", "O 88 (In2Ga) 2.75 -3.70 3.72 -3.42 3.98 0.95", "O 92 (In3Zn) 2.77 2.39 2.50 2.31 2.58 0.58", "O 131 (In3Ga) 2.78 1.97 1.99 1.86 2.15 0.17", "In 2 (6 O) 2.85 -119 219 218 231 0.76", "O 117 (In3Ga) 2.86 5.10 4.78 4.43 5.07 0.48", "O 97 (InGaZn) 3.22 4.48 4.41 3.98 4.67 0.42", "O 105 (In3) 3.24 5.02 4.80 4.31 5.13 0.28", "O 151 (Ga2Zn) 3.26 6.09 5.99 5.58 6.17 0.08", "O 156 (In2Ga) 3.26 3.72 3.35 3.06 3.53 0.69", "Ga 37 (4 O) 3.31 -12.5 -11.9 -11.9 -12.6 0.66", "In 1 (6 O) 3.33 -202 -206 -205 -216 0.65", "In 8 (5 O) 3.41 -126 -131 -130 -140 0.13", "Zn 64 (4 O) 3.66 -31.2 -29.6 -29.8 -31.3 0.76", "In 23 (6 O) 3.73 74 67 65 71 0.50", "O 149 (In2Zn2) 3.88 3.34 3.66 3.38 3.85 0.94", "O 89 (InZn2) 3.98 4.80 4.97 4.57 5.22 0.27"]}, "run_times": ["r²SCAN ground state, with core levels and field gradients, in VASP, 2 runs (168 to 169 atoms): 1,427 to 1,881 s each on 16 vCPUs (AMD EPYC, Intel Xeon).", "LAK ground state, with core levels and field gradients, in VASP (169 atoms): 1,141 s on 16 vCPUs (AMD EPYC).", "HSE06 ground state, with core levels and field gradients, in VASP (169 atoms): 2,666 s on 16 vCPUs (AMD EPYC)."]}